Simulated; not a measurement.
{"material": "amorphous SiO₂/largely crystalline HfO₂ with an oxide layer of 75% U and 25% Yb", "family": "dipole layers between amorphous silica and largely crystalline hafnia", "design": {"dopant": "U", "codopant": "Yb", "share": 25}, "added_cations_1e14_per_cm2": {"U": 5.44, "Yb": 1.81}, "method": "Learned potentials made this structure. NEP89 quenched the two films, and PET-MAD relaxed them, and then, with every mass set to 25 u, melted the middle of the stack at 5000 K, held it at 3200 K for 4.5 ps, cooled it to 1400 K in 9 ps and then to 100 K, and relaxed it. r²SCAN in VASP at 420 eV (PAW, Γ point, dipole correction) then relaxed it for up to 12 steps, towards 0.12 eV/Å. Atoms tagged 0 stayed where the potentials put them, and those tagged 2 moved as one body. A threshold shift is the vacuum step of a blank, which is the same stack with a layer of HfO₂, less this stack's. The learned potential is poor for open 4f shells, so it melted Lu in place of Yb, and only the DFT relaxation tells the two apart. There Yb is trivalent, with its 4f electrons held in the core, so their levels are left out of the gap. Our DFT code has no PAW file of Eu, Gd or Yb with 4f in the core, so VASP calculated these cells. The undoped ones are our DFT code's.", "check_against_measurements": "This method missed its check: for six elements, differences between mean shifts were 0.32 V off, where 0.25 was allowed and predicting no change gives 0.44. That supports a large change's direction, and not its size. The other quantities are unchecked. No measured shift was compared for U. No measured shift was compared for Yb.", "limits": "There is no silicon channel, gate metal or fixed charge, and the layer was put at the interface by hand. The potentials have no explicit long-range electrostatics. PET-MAD's energies favour large dipoles more than r²SCAN's do, so it probably exaggerates differences between layers. The slab's free faces can set its gap. The melt's height is fixed by an assumed volume for each oxide, which the added thickness mostly repeats.", "note": "This is one small glass. Its step scatters from glass to glass by 0.6 to 1.2 V, depending on the layer, so only the mean of many is a prediction. A state's shares are of its weight inside VASP's PAW spheres, and another division would give other shares.", "zero_of_the_shifts": "The blank only adds HfO₂ to HfO₂, which should shift nothing, yet its vacuum step lies 0.26 ± 0.05 V from that of the stack with no layer, for an unknown cause. So the zero of these shifts is unsure by about that much, and those from the blank were mostly more negative than the measured ones. This layer's mean shift is negative from the blank and positive from the stack with no layer, so the calculation doesn't show which way it moves a threshold.", "threshold_shift_of_all_cells_V": {"mean": -0.079, "standard_error": 0.065, "cells": 127, "mean_from_the_stack_with_no_layer": 0.186}, "r2SCAN": {"vacuum_step_hafnia_less_silica_eV": -2.389, "slab_gap_eV": 1.373, "highest_filled_state_shares": {"O": 0.72, "Si": 0.01, "Hf": 0.0, "U": 0.27, "Yb": 0.0}, "lowest_empty_state_shares": {"O": 0.08, "Si": 0.0, "Hf": 0.02, "U": 0.9, "Yb": 0.0}, "threshold_shift_V": 1.287, "largest_force_left_eV_per_angstrom": 1.137, "dopants": {"U": {"effective_coordination_number": 4.46, "oxygen_bond_angstrom": 2.006, "share_of_its_oxygens_on_Si": 0.31, "share_of_its_oxygens_on_Hf": 0.41}, "Yb": {"effective_coordination_number": 5.3, "oxygen_bond_angstrom": 2.222, "share_of_its_oxygens_on_Si": 0.25, "share_of_its_oxygens_on_Hf": 0.5}}, "Si_O_Si_bridges": 43, "oxygens_on_one_Si": 10, "O_O_bonds": 0}, "structure_from_the_learned_potentials": {"cell_angstrom": [10.5, 10.5, 30.0], "elements": "O Si O Si O O Si Si O Si O Si O O O O Si O O O O Si Si O O O Si O O O O O Si O O O O Si O O O O Si O O Si Si Si O O O Si O O Si O O O O O O Si Si O O O O O Si Si Si Si O O O O O Hf O Hf O Hf O O O O Hf O O O Hf O O O Hf Hf O O O O O Hf O O O Hf O O O O O Hf Hf Hf Hf Hf Hf O O Hf O O O O Hf Hf O Hf O O Hf O Hf O O O O Hf Hf Hf O O O O U O O U Yb O O O O O O O O O O O O O O U U U U O O O O Yb O", "tags": "11000111100000111010100001100110101010001001010000001100100111111111110012121112111122121221121111122122122212211212212221221212222211112212121111111111111111111111111111111", "positions_angstrom": [[9.587, 6.831, 12.31], [6.535, 2.077, 11.021], [5.775, 4.204, 5.427], [0.482, 7.724, 6.071], [7.397, 4.171, 7.437], [2.666, 3.727, 9.875], [6.745, 9.852, 11.635], [3.969, 7.004, 11.431], [6.746, 3.369, 11.972], [7.151, 4.893, 5.99], [1.87, 5.605, 8.306], [2.647, 4.184, 8.316], [4.549, 8.046, 6.328], [10.038, 4.964, 7.302], [7.043, 2.445, 9.521], [6.873, 5.136, 10.02], [6.397, 6.62, 9.651], [0.224, 9.252, 5.526], [7.708, 7.563, 9.442], [6.677, 8.81, 7.441], [7.339, 0.881, 11.795], [1.114, 0.074, 5.979], [10.056, 5.0, 5.671], [2.691, 8.866, 8.232], [0.391, 0.531, 7.347], [1.153, 5.1, 11.68], [2.578, 4.339, 11.401], [0.072, 7.45, 7.646], [1.223, 1.496, 5.198], [10.192, 6.065, 9.794], [10.162, 0.064, 12.257], [8.544, 4.627, 5.166], [2.396, 8.949, 9.804], [0.797, 4.043, 5.19], [3.641, 2.21, 15.959], [3.434, 2.932, 5.482], [6.764, 9.836, 9.973], [5.918, 7.465, 6.96], [4.088, 4.281, 7.581], [10.306, 6.548, 5.188], [5.373, 7.327, 10.688], [8.363, 1.619, 7.532], [0.286, 5.98, 8.327], [0.896, 9.458, 10.135], [2.669, 10.062, 6.032], [7.464, 4.698, 11.462], [9.507, 0.617, 8.155], [7.537, 9.067, 8.787], [5.611, 6.534, 8.252], [2.092, 7.518, 6.019], [8.942, 9.605, 8.259], [4.738, 3.371, 6.385], [1.667, 1.265, 11.169], [9.892, 1.059, 9.694], [7.131, 2.637, 7.922], [1.788, 3.089, 7.444], [9.065, 4.443, 11.455], [5.706, 2.26, 7.155], [6.842, 6.506, 6.023], [3.791, 5.413, 11.491], [3.441, 10.042, 10.39], [0.367, 0.364, 10.805], [3.271, 8.515, 14.052], [4.23, 9.296, 15.066], [2.853, 3.269, 12.562], [2.709, 7.553, 10.549], [4.019, 7.63, 12.901], [7.104, 5.972, 12.377], [8.081, 7.17, 12.896], [10.174, 5.631, 11.354], [1.808, 2.898, 5.806], [3.081, 8.616, 6.666], [0.426, 0.307, 19.156], [2.062, 9.026, 24.83], [9.13, 2.866, 20.841], [5.562, 9.024, 24.825], [7.283, 5.698, 19.098], [0.324, 6.937, 20.659], [8.956, 9.635, 17.253], [3.813, 2.627, 24.392], [5.587, 0.58, 20.891], [3.572, 1.61, 20.689], [6.988, 2.007, 15.6], [0.377, 3.094, 19.067], [3.815, 4.096, 23.001], [7.314, 4.095, 23.01], [9.195, 9.626, 19.22], [2.071, 6.584, 24.774], [4.058, 8.595, 19.403], [0.312, 4.099, 23.013], [7.312, 2.622, 24.396], [1.28, 1.629, 14.13], [3.88, 5.884, 19.045], [9.062, 6.582, 24.781], [2.024, 4.317, 19.285], [2.056, 9.417, 19.332], [3.489, 0.472, 19.085], [1.968, 2.794, 20.954], [2.107, 5.548, 21.064], [2.066, 3.775, 24.821], [7.316, 1.37, 22.81], [5.471, 9.965, 19.118], [3.82, 6.625, 22.815], [0.304, 1.373, 22.815], [7.854, 0.847, 18.956], [5.565, 5.214, 23.298], [0.31, 9.345, 23.016], [7.315, 6.623, 22.819], [2.065, 8.07, 20.879], [3.811, 9.345, 23.009], [9.06, 3.774, 24.829], [0.334, 1.663, 20.632], [5.435, 4.53, 19.206], [3.814, 7.876, 24.402], [3.82, 7.02, 20.731], [0.312, 7.878, 24.409], [9.062, 5.215, 23.305], [5.667, 0.558, 17.497], [5.563, 1.331, 24.762], [7.312, 7.875, 24.406], [3.811, 1.37, 22.81], [2.037, 0.207, 21.163], [7.314, 9.342, 23.011], [5.564, 6.581, 24.775], [7.047, 2.23, 17.46], [0.311, 2.627, 24.4], [5.815, 3.914, 17.351], [5.563, 10.458, 23.292], [0.314, 6.626, 22.824], [9.06, 9.026, 24.834], [2.061, 10.462, 23.298], [5.56, 3.773, 24.822], [9.212, 4.291, 19.323], [3.917, 3.264, 19.55], [1.37, 4.48, 14.512], [9.018, 5.577, 21.114], [2.06, 1.335, 24.766], [9.06, 10.462, 23.299], [7.535, 1.627, 20.762], [2.065, 5.215, 23.299], [2.338, 9.618, 13.235], [9.058, 1.332, 24.772], [7.142, 8.716, 19.111], [5.535, 5.506, 21.125], [2.601, 3.287, 14.881], [9.106, 0.248, 21.148], [7.842, 6.871, 14.494], [3.417, 6.496, 16.595], [5.302, 0.608, 15.303], [2.458, 7.405, 14.927], [8.608, 6.834, 16.963], [4.951, 1.802, 10.882], [0.273, 5.589, 19.189], [9.026, 8.111, 20.826], [5.28, 9.984, 12.305], [8.45, 3.767, 17.553], [0.977, 10.255, 15.963], [5.646, 8.048, 21.209], [6.713, 3.086, 19.752], [4.209, 1.526, 13.669], [4.056, 5.152, 15.407], [6.996, 9.67, 15.196], [0.298, 8.32, 19.13], [3.545, 0.759, 12.009], [7.896, 8.348, 16.103], [7.267, 7.055, 20.647], [0.308, 10.401, 14.26], [2.315, 4.688, 17.324], [5.804, 6.907, 16.666], [2.558, 7.829, 17.61], [9.611, 8.907, 14.52], [7.093, 5.321, 16.322], [7.587, 8.631, 12.329]]}, "structure_after_r2SCAN": {"cell_angstrom": [10.5, 10.5, 30.0], "elements": "O Si O Si O O Si Si O Si O Si O O O O Si O O O O Si Si O O O Si O O O O O Si O O O O Si O O O O Si O O Si Si Si O O O Si O O Si O O O O O O Si Si O O O O O Si Si Si Si O O O O O Hf O Hf O Hf O O O O Hf O O O Hf O O O Hf Hf O O O O O Hf O O O Hf O O O O O Hf Hf Hf Hf Hf Hf O O Hf O O O O Hf Hf O Hf O O Hf O Hf O O O O Hf Hf Hf O O O O U O O U Yb O O O O O O O O O O O O O O U U U U O O O O Yb O", "tags": "11000111100000111010100001100110101010001001010000001100100111111111110012121112111122121221121111122122122212211212212221221212222211112212121111111111111111111111111111111", "positions_angstrom": [[9.647, 6.902, 12.269], [6.643, 2.16, 11.006], [5.775, 4.204, 5.427], [0.482, 7.724, 6.071], [7.397, 4.171, 7.437], [2.716, 3.751, 9.878], [6.795, 9.955, 11.607], [4.034, 7.085, 11.382], [6.802, 3.423, 12.006], [7.151, 4.893, 5.99], [1.87, 5.605, 8.306], [2.647, 4.184, 8.316], [4.549, 8.046, 6.328], [10.038, 4.964, 7.302], [7.124, 2.532, 9.521], [6.93, 5.178, 10.08], [6.438, 6.63, 9.623], [0.224, 9.252, 5.526], [7.745, 7.569, 9.425], [6.677, 8.81, 7.441], [7.472, 0.949, 11.714], [1.114, 0.074, 5.979], [10.056, 5.0, 5.671], [2.691, 8.866, 8.232], [0.391, 0.531, 7.347], [1.201, 5.119, 11.675], [2.632, 4.401, 11.378], [0.072, 7.45, 7.646], [1.223, 1.496, 5.198], [10.193, 6.053, 9.797], [10.373, 0.175, 12.463], [8.544, 4.627, 5.166], [2.458, 9.066, 9.803], [0.797, 4.043, 5.19], [3.901, 2.391, 15.937], [3.434, 2.932, 5.482], [6.741, 9.854, 9.956], [5.918, 7.465, 6.96], [4.088, 4.281, 7.581], [10.306, 6.548, 5.188], [5.45, 7.361, 10.668], [8.363, 1.619, 7.532], [0.286, 5.98, 8.327], [0.969, 9.534, 10.228], [2.669, 10.062, 6.032], [7.519, 4.76, 11.52], [9.507, 0.617, 8.155], [7.537, 9.067, 8.787], [5.611, 6.534, 8.252], [2.092, 7.518, 6.019], [8.942, 9.605, 8.259], [4.738, 3.371, 6.385], [1.679, 1.372, 11.162], [9.881, 1.014, 9.736], [7.131, 2.637, 7.922], [1.788, 3.089, 7.444], [9.115, 4.485, 11.54], [5.706, 2.26, 7.155], [6.842, 6.506, 6.023], [3.811, 5.506, 11.486], [3.516, 10.173, 10.372], [0.377, 0.415, 10.9], [3.474, 8.665, 13.951], [4.517, 9.093, 15.125], [2.98, 3.309, 12.509], [2.772, 7.673, 10.558], [4.187, 7.804, 12.801], [7.18, 6.019, 12.481], [8.148, 7.291, 12.815], [10.229, 5.659, 11.354], [1.808, 2.898, 5.806], [3.081, 8.616, 6.666], [0.753, 0.754, 18.691], [2.347, 9.71, 24.301], [9.387, 3.408, 20.253], [5.848, 9.708, 24.297], [7.658, 5.954, 18.639], [0.647, 7.503, 20.113], [9.398, 10.301, 16.74], [4.098, 3.311, 23.863], [5.852, 1.045, 20.461], [3.873, 2.067, 20.162], [7.191, 2.059, 15.128], [0.7, 3.541, 18.542], [4.1, 4.78, 22.472], [7.6, 4.779, 22.481], [9.519, 10.195, 18.812], [2.356, 7.267, 24.245], [4.364, 8.84, 18.537], [0.597, 4.783, 22.484], [7.597, 3.306, 23.867], [1.342, 1.831, 14.464], [3.947, 6.194, 18.652], [9.347, 7.266, 24.252], [2.349, 4.772, 18.925], [2.297, 9.743, 18.236], [3.804, 0.734, 18.679], [2.281, 3.38, 20.447], [2.372, 6.179, 20.642], [2.351, 4.459, 24.293], [7.602, 2.054, 22.281], [5.72, 10.245, 18.76], [4.106, 7.309, 22.286], [0.59, 2.057, 22.286], [8.076, 1.234, 18.542], [5.85, 5.898, 22.769], [0.595, 10.029, 22.487], [7.601, 7.307, 22.29], [2.359, 8.67, 20.101], [4.096, 10.028, 22.48], [9.346, 4.458, 24.301], [0.671, 2.18, 20.129], [5.681, 5.02, 18.513], [4.099, 8.56, 23.873], [4.054, 7.563, 20.137], [0.597, 8.562, 23.88], [9.348, 5.899, 22.776], [6.017, 0.687, 17.065], [5.849, 2.015, 24.233], [7.598, 8.559, 23.877], [4.097, 2.054, 22.281], [2.295, 0.928, 20.756], [7.6, 10.026, 22.482], [5.849, 7.264, 24.246], [7.284, 2.417, 16.958], [0.596, 3.311, 23.871], [6.121, 4.03, 16.822], [5.849, 11.142, 22.764], [0.6, 7.309, 22.295], [9.346, 9.71, 24.305], [2.346, 11.146, 22.77], [5.845, 4.457, 24.293], [9.548, 4.75, 18.762], [4.216, 3.687, 19.011], [1.554, 4.621, 14.437], [9.312, 6.17, 20.581], [2.346, 2.019, 24.237], [9.346, 11.146, 22.77], [7.776, 2.189, 20.251], [2.351, 5.899, 22.771], [2.578, 9.914, 13.348], [9.344, 2.016, 24.244], [7.552, 9.007, 18.376], [5.841, 6.16, 20.504], [2.859, 3.52, 14.945], [9.427, 0.833, 20.65], [7.975, 7.19, 14.456], [3.651, 6.766, 16.235], [5.632, 0.577, 14.922], [2.508, 7.579, 14.685], [8.964, 7.111, 16.797], [5.058, 1.884, 10.85], [0.622, 6.038, 18.755], [9.269, 8.678, 20.346], [5.408, 10.183, 12.442], [8.732, 4.01, 17.057], [1.631, 10.363, 16.213], [5.978, 8.701, 20.428], [6.819, 3.537, 19.302], [4.27, 1.626, 13.655], [4.258, 5.435, 14.99], [7.475, 9.87, 14.828], [0.434, 8.769, 18.534], [3.578, 1.015, 11.949], [8.364, 8.708, 15.996], [7.593, 7.502, 20.056], [0.661, 10.547, 14.506], [2.659, 4.861, 16.87], [5.828, 6.587, 16.86], [2.501, 7.905, 17.252], [10.207, 8.884, 14.664], [7.483, 5.538, 16.005], [7.67, 8.722, 12.227]]}, "run_times": ["melt and quench of 2 cells with the learned potential PET-MAD, 64 runs (173 atoms): 2,969 to 5,810 s each on 4 vCPUs (AMD EPYC, Intel Xeon).", "r²SCAN relaxation in VASP, 127 runs (173 atoms): 1,730 to 6,597 s each on 16 vCPUs (AMD EPYC, Intel Xeon).", "HSE06 single point in VASP, 4 runs (173 atoms): 1,782 to 3,195 s each on 16 vCPUs (AMD EPYC, Intel Xeon).", "r²SCAN relaxation in VASP, with no result as it passed its time limit: 24,004 s on 16 vCPUs (Intel Xeon)."]}